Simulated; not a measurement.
{"formula": "Mg4Ir2In5", "space_group": "P2/m", "property": "plasma frequency and Fermi velocity", "method": {"name": "r²SCAN", "program": "The DFT code and BoltzTraP2 26.3.1", "known_error": "In our tests on 28 metals, its plasma frequencies missed the measured ones by 13% in the median and were mostly too high, most of all in the magnets Fe and FeSn, at 1.7 and 2.6 times the measured."}, "notes": ["BoltzTraP2 interpolated the bands from 5082 irreducible k-points. The sums over the Fermi surface are at 300 K, without spin–orbit coupling. The plasma frequency is Drude's, unscreened. All electrons are taken to have one mean free path λ, which isn't calculated. Correlations that make electrons heavier are left out."], "values": {"plasma_frequency_eV": 4.85, "rms_fermi_velocity_1e5_m_per_s": 7.08, "resistivity_times_mean_free_path_1e-16_ohm_m2": 15.8, "lowest_plasma_frequency_eV": 4.36, "highest_plasma_frequency_eV": 5.19, "resistivity_times_mean_free_path_along_best_axis_1e-16_ohm_m2": 14.6, "resistivity_times_mean_free_path_along_worst_axis_1e-16_ohm_m2": 19.0}, "structure": {"cell": {"a": 7.599, "b": 3.123, "c": 9.639, "beta": 92.2}, "sites": [["Mg", "2m", 0.3054, 0, 0.1427], ["Mg", "2m", 0.3096, 0, 0.5601], ["Ir", "2n", 0.4162, 0.5, 0.3523], ["In", "1b", 0, 0.5, 0], ["In", "2n", 0.052, 0.5, 0.3388], ["In", "2n", 0.345, 0.5, 0.8487]], "relaxed_in": "r²SCAN", "starting_structure": "a calculated one from the Alexandria database"}, "ground_state": {"method": "r²SCAN", "program": "dft", "energy_above_hull_meV_per_atom": 71, "magnetic_order": "none"}, "notes_on_the_results": {"notes": ["The plasma frequency is 5.19 eV along a, 4.96 along b and 4.36 along c, with a root mean square of 4.85. On their own k-mesh, these sums have 0.37 states per eV and atom at the Fermi level.", "The resistivity times λ is 19.0 × 10⁻¹⁶ Ω m² at 2° from the normal to the ab plane and 14.6 across that direction, with a harmonic mean of 15.8."]}, "run_times": {"this_property": ["r²SCAN single point with band energies, 11 runs (11 atoms, 192 k-points): from 11 s (bands at 95 k-points) to 49 s (bands at 1,694 k-points) on 16 vCPUs (AMD EPYC), summing to 5.3 min.", "BoltzTraP2, band interpolation and Boltzmann transport, 4 runs (11 atoms): from 5 s (6 bands, 95 irreducible k-points) to 20 s (7 bands, 1,830 irreducible k-points) on 4 vCPUs, summing to 42 s.", "BoltzTraP2, band interpolation and Boltzmann transport (11 atoms, 7 bands, 5,082 irreducible k-points): 74 s on 32 vCPUs (AMD EPYC).", "Together these used 2.1 vCPU-hours."]}}